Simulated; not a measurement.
{"formula": "VFe4Ir", "space_group": "F-43m", "property": "magnetocrystalline anisotropy and orbital moments", "method": {"name": "r²SCAN with spin–orbit coupling, by second variation with a local stand-in for r²SCAN's exchange–correlation kernel in the spins' response", "program": "dft", "known_error": "We haven't tested its orbital moments against measurements."}, "notes": ["Orbital moments are means over a site's atoms, within atomic spheres, in second variation, and positive where parallel to the atom's spin.", "The finest k-mesh has 512 points, with 54 empty bands and a smearing of 0.1 eV.", "The remaining notes are on the crystal's structure and ground state.", "r²SCAN puts the magnetic metals Cr, Fe and Co too low in energy beside many of their compounds, so one that has been made can seem unstable, most of all where that element is among its competing phases.", "r²SCAN can give a metal moments that are too large, or that the real one lacks, and can choose the wrong order."], "values": {"anisotropy_constant_MJ_per_m3": null, "spin_magnetisation_T": 1.34, "orbital_moments_μB": {"spins along a": {"V": -0.091, "Fe": 0.091, "Ir": 0.126}}}, "structure": {"cell": {"a": 6.706}, "sites": [["V", "4a", 0, 0, 0], ["Fe", "16e", 0.625, 0.625, 0.625], ["Ir", "4c", 0.25, 0.25, 0.25]], "relaxed_in": "r²SCAN", "starting_structure": "a calculated one from the Alexandria database"}, "ground_state": {"method": "r²SCAN", "program": "dft", "energy_above_hull_meV_per_atom": 133, "magnetic_order": "ferrimagnetic"}, "notes_on_the_results": {"notes": ["In the calculated order, spins are parallel out to 2.37 Å, and opposed in all of the Fe–V pairs at 2.78 Å. The real crystal's pattern can be another.", "Spin–orbit coupling is added to the collinear state by second variation. In r²SCAN the spin moments within atomic spheres are V −2.05, Fe 2.69, Ir 0.62 μB.", "The crystal and its order are cubic, so to second order in the coupling no direction is favoured. The fourth-order constant that is left isn't calculated. In a metal it is usually some hundredths of a MJ/m³, but can be much more where an atom has a large orbital moment."]}, "run_times": {"this_property": ["r²SCAN single point with force-theorem magnetic anisotropy (6 atoms, 8×8×8 k-mesh, spin-polarised): 66 s on 4 vCPUs (Intel Xeon)."]}}